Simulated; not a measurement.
{"formula": "Sr2Co2O5", "space_group": "P1", "property": "relaxed structure and formation energy", "method": {"name": "r²SCAN+U (U = 2.3 eV on Co)", "program": "dft", "known_error": "On oxides and halides with a U in our tests, it missed measured formation enthalpies by 0.03 eV per atom and volumes by 1% on average. Its competing phases and elements may have used any of our builds. Put on one zero, their energies agreed within 0.13 meV per atom in nine of ten, but about one magnetic run in fifty ended in another state."}, "notes": ["A learned potential took the relaxation's first steps, and DFT finished it. No distortion of lower symmetry was looked for, except any that an order of spins or orbitals brings, so the crystal may be unstable against one.", "The hull is built from a list of measured and predicted phases of these elements, in the same method. Most of those were relaxed by a learned potential and then loosely by DFT, which in a few left the potential's cell as it was.", "The energies of the metals with a U, and of O₂, F₂ and Cl₂, each have a shift that is fitted to measured formation enthalpies.", "A label such as Sr1 counts that element's sites, in the structure's order.", "The formation energy is relative to fcc Sr (ferromagnetic in r²SCAN, unlike the real metal; the moments lower that metal by about 8 meV per Sr atom), Co's fitted energy and O₂'s fitted energy.", "In our tests on oxides, the gap in r²SCAN with a U missed measured ones by 0.5 eV on average, and was about as often too wide as too narrow.", "r²SCAN+U can choose the wrong magnetic order, or give one to a crystal that really has none."], "caution": "Some of these results are doubtful; see the notes after them.", "values": {"formation_energy_eV_per_atom": -2.092, "energy_above_hull_meV_per_atom": 17, "band_gap_eV": 0.37, "gap_is_direct": false, "least_direct_gap_eV": 0.82, "density_g_per_cm3": 5.24, "volume_Å3_per_atom": 13.14, "magnetic_order": "ferrimagnetic", "kind_of_order_is_decided_in_this_method": false, "net_moment_μB_per_formula_unit": 1.0, "dimensions_of_bonding": 3, "is_polar": true, "nearest_neighbours_Å": {"Co–O": 1.81, "Sr–O": 2.41}, "neighbours": {"Sr1, Sr2, Sr3 and Sr4": "9 O at 2.41 to 3.07 Å", "Co1": "6 O (4 at 1.87 to 1.94 and 2 at 2.33 to 2.35 Å) [CoO₆ octahedron, uneven bonds]", "Co2 and Co4": "4 O at 1.81 to 1.94 Å [CoO₄, with angles of 100 to 143°]", "Co3": "6 O at 1.86 to 2.22 Å [CoO₆ octahedron, uneven bonds]", "O1, O5, O6 and O10": "2 Co (1 at 1.81 to 1.85 and 1 at 2.20 to 2.35 Å) and 4 Sr at 2.55 to 3.07 Å", "O2 and O7": "2 Co at 1.92 to 1.94 Å (121 to 125° apart) and 2 Sr at 2.41 Å", "O3, O4, O8 and O9": "2 Co at 1.86 to 2.03 Å (175° apart) and 4 Sr at 2.56 to 2.66 Å"}, "shortest_distances_of_other_pairs_Å": {"Sr–Co": 3.2, "Co–Co": 3.36, "Sr–Sr": 3.54}, "lowest_mixture_of_other_formulas": [{"formula": "Sr3Co2O6", "space_group": "R-3c", "share_of_atoms": 0.611, "formation_energy_eV_per_atom": -2.286, "structure_is_from": "the Materials Project"}, {"formula": "SrCo2O4", "space_group": "Pmmn", "share_of_atoms": 0.389, "formation_energy_eV_per_atom": -1.83, "structure_is_by_analogy": true}], "energy_above_that_mixture_meV_per_atom": 17}, "measured": ["Measured at an unlisted temperature, in space group Ima2: a = 15.778 Å, b = 5.574 Å and c = 5.470 Å (Solid State Sciences 10, 1924, 2008; COD 1528661). The relaxed volume is 1.7% smaller. The relaxed crystal is less symmetric than the measured one: its cell's shape differs by strains of up to 2.2%, and its atoms are displaced by up to 0.13 Å.", "The measured magnetic order is antiferromagnetic, in a G-type pattern, at 10 K, by neutron diffraction, on a powder, for the crystal whose published structure has space group Ima2 (Muñoz et al., Physical Review B, 2008).", "The measured ordered moment of its Co atoms is 3.12 ± 0.13 μB, the larger of two, on the octahedral site, at 10 K, by neutron diffraction, on a powder, for the crystal whose published structure has space group Ima2 (Muñoz et al., Physical Review B, 2008).", "The measured Néel temperature is 537 K, by differential scanning calorimetry, on a polycrystal, for the crystal whose published structure has space group Ima2 (Muñoz et al., Physical Review B, 2008).", "A real order can be non-collinear, or repeat over a longer distance than any of the few arrangements that are calculated.", "An ordered moment that is measured by neutrons includes the orbital part, and in an antiferromagnet is lowered by zero-point fluctuations of the spins, while a calculated one is the spin within a sphere.", "Measured on Sr2Co2O5 (Ima2): volume 13.36 Å³/atom (diffraction)."], "structure": {"cell": {"a": 5.385, "b": 5.498, "c": 8.835, "alpha": 107.34, "beta": 107.31, "gamma": 91.47}, "sites": [["Sr", "1a", 0, 0, 0], ["Sr", "1a", 0.2212, 0.2404, 0.4423], ["Sr", "1a", 0.4985, 0.5211, -0.0005], ["Sr", "1a", 0.7234, 0.7201, 0.4436], ["Co", "1a", 0.1082, 0.6208, 0.2221], ["Co", "1a", 0.3961, 0.9349, 0.7247], ["Co", "1a", 0.6076, 0.1202, 0.2208], ["Co", "1a", 0.895, 0.3051, 0.7177], ["O", "1a", 0.2374, 0.7257, 0.5124], ["O", "1a", 0.2501, 0.2496, 0.7212], ["O", "1a", 0.3457, 0.3784, 0.2117], ["O", "1a", 0.369, 0.8794, 0.2308], ["O", "1a", 0.4618, 0.9567, 0.946], ["O", "1a", 0.7391, 0.2847, 0.4977], ["O", "1a", 0.7492, 0.9851, 0.7213], ["O", "1a", 0.8495, 0.3586, 0.2121], ["O", "1a", 0.8735, 0.8658, 0.2312], ["O", "1a", 0.9511, 0.5135, 0.9293]], "relaxed_in": "r²SCAN+U (U = 2.3 eV on Co)", "before_relaxation": {"source": "a calculated one from the Materials Project", "space_group": "P1", "cell": {"a": 5.43, "b": 5.56, "c": 8.944, "alpha": 107.5, "beta": 107.21, "gamma": 91.47}, "sites": [["Sr", "1a", 0, 0, 0], ["Sr", "1a", 0.2226, 0.2469, 0.4452], ["Sr", "1a", 0.4993, 0.5232, 0.0001], ["Sr", "1a", 0.7247, 0.7241, 0.4458], ["Co", "1a", 0.1095, 0.6241, 0.2237], ["Co", "1a", 0.3962, 0.938, 0.7245], ["Co", "1a", 0.6086, 0.1233, 0.2226], ["Co", "1a", 0.8964, 0.3075, 0.7207], ["O", "1a", 0.2389, 0.7304, 0.5129], ["O", "1a", 0.2503, 0.2522, 0.7225], ["O", "1a", 0.3472, 0.3804, 0.2126], ["O", "1a", 0.3719, 0.8845, 0.2315], ["O", "1a", 0.4577, 0.9523, 0.9424], ["O", "1a", 0.7394, 0.2967, 0.5043], ["O", "1a", 0.7505, 0.9885, 0.7228], ["O", "1a", 0.8485, 0.3593, 0.2143], ["O", "1a", 0.874, 0.8704, 0.2328], ["O", "1a", 0.9507, 0.5161, 0.9312]]}}, "notes_on_the_results": {"notes": ["Through its 9 O, each Sr shares faces with 5 Sr and 4 Co, edges with 2 Co, and corners with 9 Sr and 2 Co. Through their 6 O, Co1 and Co3 each share faces with 8 Sr, and corners with 6 Co (Co–O–Co 154 to 175°). Through their 4 O, Co2 and Co4 each share edges with 4 Sr, and corners with 4 Sr and 4 Co (Co–O–Co 121 to 159°).", "Another structure of this formula, one from the Materials Project in space group Pnma, lies 15 meV per atom below the crystal. That structure has a formation energy of −2.108 eV per atom and 13.3 Å³ per atom, and is listed with 36 atoms in its primitive cell. On its own mesh of k-points, that structure's gap is 1.4 eV in r²SCAN+U (a full calculation may find another magnetic order, and a gap that differs by about 1 eV). The Materials Project or the COD lists a sample in that space group.", "Occupations of the d shells' natural orbitals, out of 1 for each spin, with U = 2.3 eV on Co: Co1, majority 1.00 × 3, 0.98, 0.65 and minority 0.99, 0.97, 0.26, 0.15, 0.14; Co2, majority 1.00 × 2, 0.99 × 2, 0.98 and minority 0.99, 0.38, 0.25, 0.22, 0.20; Co3, majority 1.00 × 3, 0.98, 0.96 and minority 1.00, 0.35, 0.25, 0.23, 0.20; Co4, majority 1.00 × 2, 0.99 × 2, 0.98 and minority 0.99, 0.38, 0.26, 0.22, 0.20.", "The electrons with a U may settle in several states, and this is the lowest that a search found in this cell.", "The band gap runs from the top of the valence bands at the zone-boundary point k = (0, 0.5, 0) in the majority spin to the bottom of the conduction bands at the zone-boundary point k = (0.5, 0.5, −0.5) in the other. The least direct gap within one spin lies at the zone-boundary point k = (0.5, 0.5, −0.5). Here k is in the reciprocal axes of the conventional cell."]}, "run_times": {"relaxation_and_ground_state": ["The learned potential PET-OMat, first guess at the structure, which DFT may not use (18 atoms): 8 s on 4 vCPUs (AMD EPYC).", "r²SCAN+U single point, 44 runs (spin-polarised): from 12 s (18 atoms, 72 k-points, light settings) to 2.1 min (18 atoms, 240 k-points) on 16 vCPUs, summing to 31 min.", "r²SCAN+U single point, 3 runs (18 atoms, light settings): from 40 s (30 k-points, spin-polarised) to 53 s (72 k-points) on 4 vCPUs (Intel Xeon), summing to 2.4 min.", "r²SCAN+U search for the lowest filling of the orbitals, 2 runs (18 atoms, 18 k-points, spin-polarised, light settings): 71 s to 8.1 min each on 4 vCPUs (Intel Xeon).", "r²SCAN+U relaxation, 5 runs (spin-polarised): from 74 s (18 atoms, 96 k-points, 8 steps) to 4.0 min (36 atoms, 48 k-points, 7 steps) on 16 vCPUs, summing to 10 min.", "r²SCAN+U single point with band energies, 3 runs (18 atoms, 200 k-points, spin-polarised): from 55 s (bands at 15 k-points) to 2.4 min (bands at 307 k-points) on 16 vCPUs (Intel Xeon), summing to 4.3 min.", "Together these used 13 vCPU-hours."]}}